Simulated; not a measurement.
{"formula": "Y4FeSn", "space_group": "P-1", "property": "magnetic ground state among collinear orders", "method": {"name": "r²SCAN", "program": "dft", "known_error": "On metals of V to Ni other than oxides and halides in our tests, it told rightly whether a magnet has a net moment or is an antiferromagnet in 82 of 96, made strong magnets' net moments 14% too large on average, and gave moments to 13 of 22 that have no magnetic order. Its competing phases and elements may have used any of our builds. Put on one zero, their energies agreed within 0.13 meV per atom in nine of ten, but about one magnetic run in fifty ended in another state."}, "notes": ["The moments are spins alone, and a site's is that within a sphere whose radius is about 0.4 of its atom's shortest bond.", "A label such as Y2 counts that element's sites, in the structure's order.", "The values with spin–orbit coupling rest on a further run, with no atom moved and the spins started along c. All the others leave it out.", "The polarisation is averaged over about 0.1 eV.", "Moments that are too large can reverse the polarisation's sign, as they do in iron.", "r²SCAN puts the magnetic metals Cr, Fe and Co too low in energy beside many of their compounds, so one that has been made can seem unstable, most of all where that element is among its competing phases.", "In our tests r²SCAN made most magnetic metals' net moments too large, a few by over half. A weak moment can be several times too large, and even a large one may not be real."], "caution": "Some of these results are doubtful; see the notes after them.", "values": {"magnetic_order": "ferromagnetic", "kind_of_order_is_decided_in_this_method": false, "net_moment_μB_per_formula_unit": 0.92, "magnetisation_T": 0.065, "site_moments_μB": {"Y2": -0.16, "Y4": -0.09, "Y3": -0.2, "Y1": -0.17, "Fe": 2.47, "Sn": -0.05}, "spin_polarisation_at_fermi_level_percent": 64, "with_spin_orbit": {"sizes_of_spin_moments_μB": {"Y": {"from": 0.09, "to": 0.2}, "Fe": 2.47}, "net_spin_moment_μB_per_formula_unit": 0.93}, "without_it_on_the_same_k_points": {"sizes_of_spin_moments_μB": {"Y": {"from": 0.09, "to": 0.2}, "Fe": 2.47}, "net_spin_moment_μB_per_formula_unit": 0.93}, "list_of_orders_from_another_structure_or_filling": [{"order": "spins opposed in none of the Fe–Fe pairs at 3.02 Å and all at 8.00 Å", "energy_meV_per_magnetic_atom": -10.1}, {"order": "parallel spins on Fe", "energy_meV_per_magnetic_atom": 0}, {"order": "spins opposed in none of the Fe–Fe pairs at 3.02 Å and half at 8.00 Å", "energy_meV_per_magnetic_atom": 7.8}, {"order": "spins opposed in half of the Fe–Fe pairs at 3.02 Å and half at 8.00 Å", "energy_meV_per_magnetic_atom": 101}, {"order": "spins opposed in all of the Fe–Fe pairs at 3.02 Å and all at 8.00 Å", "energy_meV_per_magnetic_atom": 108}]}, "structure": {"cell": {"a": 6.127, "b": 7.546, "c": 8.488, "alpha": 111.29, "beta": 105.24, "gamma": 102.8}, "sites": [["Y", "2i", 0.0413, 0.3821, 0.2288], ["Y", "2i", 0.1916, 0.847, 0.2331], ["Y", "2i", 0.3187, 0.3231, 0.6372], ["Y", "2i", 0.3685, 0.1532, 0.9967], ["Fe", "2i", 0.3008, 0.5014, 1], ["Sn", "2i", 0.3048, 0.7947, 0.6002]], "relaxed_in": "r²SCAN", "starting_structure": "a calculated one from the Alexandria database"}, "ground_state": {"method": "r²SCAN", "program": "dft", "energy_above_hull_meV_per_atom": 105}, "notes_on_the_results": {"notes": ["By their coarse meshes of k-points, the list's energies can be several meV off.", "The runs in the list of orders had another structure, spin state or filling of the orbitals than the ground state, so their energies don't measure the coupling of its spins.", "The crystal's relaxation began in space group C2/c with 12 atoms in the primitive cell, and didn't keep that symmetry.", "The magnetic order is undecided, since an order that lay near or below parallel spins in rougher runs has no final run on this structure. The values are for the lowest that has one.", "This is the lowest state found from ten collinear starts. The list's distances and energies, per Fe, are from rougher runs with fewer k-points, on the structure to which parallel spins first relaxed. With the two compared states relaxed and with the full k-points, the best other state (spins opposed in none of the pairs at 3.02 Å and half at 8.00 Å) lies 24 meV per Fe higher. The list leaves out further states, from +103 up.", "Parallel spins gain 96 meV per Fe by a distortion that changes the crystal's symmetry, to which an opposed order led.", "Another order, which lay 10.1 meV per Fe below parallel spins in the rougher runs, has no final run on this state's structure. So their lead may be smaller."]}}